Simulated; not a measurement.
{"material": "amorphous Ge₄₀S₂₉Se₁₉Te₁₂", "family": "selector and phase-change alloys", "design": {"base": "Ge", "second": "Te", "second_percent": 12, "third": "Se", "third_percent": 19, "fourth": "S", "fourth_percent": 29}, "nominal_atomic_percent": {"Ge": 40.0, "S": 29.0, "Se": 19.0, "Te": 12.0}, "method": "One cell of this glass, which learned potentials quenched from the melt and DFT then relaxed. One cell's values scatter about the glass's. The melts were cooled under a load, which was chosen to bring six trial glasses near their measured densities. So fast a quench leaves more disorder than a real glass has, and the composition may really crystallise or unmix. VASP then calculated the cells in r²SCAN+rVV10 at one k-point, without spin. A cell counts as relaxed if no force is over 0.15 eV/Å. A learned potential proposes how the ions follow a strain or a field, and directions in which it slides are pinned. That can leave one cell's modulus a fifth too high. The moduli are Voigt's averages, an upper bound. Neighbours are counted within 0.4 Å of the sum of their covalent radii but not across four-membered rings, and their means are over the atoms. The mean bond length averages each kind of bond's median. The formation energy is from the elements' crystals and molecules, whose runs had their own cutoff and k-meshes, with no correction. The electrons' responses are plain r²SCAN's. The spectrum is of independent electrons on a finer mesh, with the empty bands raised by HSE06's shift. Tauc's line is fitted where α is 100,000 to 400,000 per cm. The index is at 1550 nm, from that spectrum alone. The index leaves out the defects' absorption, below the Tauc gap or under 0.25 eV in r²SCAN. A nearly gapless cell's index can be a fifth from the others'.", "check_against_measurements": {"summary": "Against measurements on chalcogenide films and glasses, this method's mean error, and its root-mean-square error in a change, were: density 3% low and 4% (32 cases, and 1 with no value); Young's modulus 14% low and 20% (32 cases); index 7% high and 11% (18 cases); dielectric constant κ 4% high and 24% (8 cases, and 2 with no value); Tauc gap 22% low and 29% (27 cases). Over amorphous materials of all sorts, they were 1% high and 2% for 50 bond lengths, and 1% high and 13% for 53 coordination numbers. Between like materials the Tauc gap did no better than predicting no change. There were too few cases to judge dielectric constant κ. No formation energy or thermal conductivity was compared.", "properties": {"density": {"bar": "met", "least_change_taken_as_resolved": "10%"}, "Young's modulus": {"bar": "missed, with an error in a change of 20%, against a bar of 13% and 44% for predicting no change", "least_change_taken_as_resolved": "22%"}, "refractive index": {"bar": "missed, with an error in a change of 11%, against a bar of 3.5% and 22% for predicting no change", "least_change_taken_as_resolved": "13%"}, "mean bond length": {"bar": "missed, with an error in a change of 2.7% among films, against a bar of 2% and 22% for predicting no change", "least_change_taken_as_resolved": "4%"}, "mean coordination number": {"bar": "missed, with an error in a change of 13% (15% among films), against a bar of 10% and 69% for predicting no change", "least_change_taken_as_resolved": "17%"}}, "failed": {"Tauc gap, between like materials": "an error in a change of 29%, against a bar of 9% and 24% for predicting no change"}}, "atoms_in_the_cell": {"Ge": 40, "S": 29, "Se": 19, "Te": 12}, "density_g_per_cm3": 4.108, "youngs_modulus_gpa": 23.775, "mean_coordination": 2.78, "mean_bond_length_angstrom": 2.393, "formation_energy_ev_per_atom": -0.163, "static_dielectric_constant": 14.186, "refractive_index": 2.952, "tauc_gap_ev": 1.065, "bulk_modulus_gpa": 18.328, "shear_modulus_gpa": 9.26, "electronic_dielectric_constant": 8.402, "hse06_gap_between_levels_at_gamma_ev": 1.004, "failures": [], "structure_from_the_learned_potential": {"cubic_cell_side_angstrom": 13.965, "positions_angstrom": {"Ge": [[5.611, 9.892, 10.791], [6.798, 4.711, 11.589], [10.874, 4.139, 3.723], [11.638, 7.251, 4.521], [0.579, 5.093, 12.892], [0.585, 7.402, 2.18], [3.466, 9.772, 3.233], [6.66, 8.36, 6.139], [13.921, 8.863, 10.212], [3.136, 7.071, 9.285], [10.059, 3.213, 12.752], [10.207, 5.615, 8.337], [10.411, 1.841, 0.808], [13.131, 5.591, 6.144], [2.991, 13.795, 3.758], [8.968, 5.657, 10.592], [12.704, 1.287, 12.383], [3.192, 4.723, 10.247], [5.214, 5.36, 5.249], [1.747, 13.956, 7.146], [8.111, 7.633, 2.262], [6.863, 1.681, 0.075], [10.144, 10.235, 2.678], [8.05, 11.433, 10.082], [9.116, 0.514, 8.104], [13.594, 5.267, 9.718], [12.192, 13.148, 6.426], [4.585, 12.975, 0.796], [1.872, 1.629, 11.791], [0.9, 12.209, 1.332], [2.374, 11.288, 9.802], [8.519, 3.443, 6.256], [6.521, 5.006, 0.273], [10.515, 8.675, 9.945], [6.859, 10.108, 3.087], [13.941, 1.757, 4.768], [12.256, 10.661, 0.424], [8.494, 11.629, 5.86], [3.427, 7.057, 13.418], [0.301, 8.497, 7.734]], "S": [[0.761, 1.959, 6.837], [8.582, 7.861, 10.631], [2.955, 4.789, 12.539], [12.136, 8.247, 11.418], [1.536, 7.573, 11.042], [3.594, 13.882, 5.869], [9.592, 8.504, 4.086], [10.058, 2.434, 5.051], [12.377, 0.217, 4.452], [11.884, 2.77, 2.109], [0.123, 0.226, 11.087], [2.542, 13.222, 13.964], [5.34, 6.767, 0.814], [4.96, 0.072, 2.733], [8.864, 5.64, 6.536], [0.947, 6.258, 7.83], [7.931, 2.552, 12.142], [3.728, 10.828, 11.537], [8.132, 13.893, 6.222], [6.436, 10.504, 8.792], [7.266, 10.703, 12.046], [8.633, 2.691, 8.379], [11.067, 7.708, 7.998], [13.359, 3.925, 4.452], [2.052, 11.764, 3.374], [0.286, 12.294, 6.922], [11.316, 2.433, 11.075], [6.021, 13.763, 13.21], [12.209, 10.961, 2.754]], "Se": [[5.142, 3.108, 0.71], [10.915, 11.224, 6.1], [6.144, 7.213, 3.978], [1.654, 5.561, 1.159], [8.37, 1.321, 1.868], [10.342, 11.007, 9.748], [0.333, 2.585, 13.639], [7.979, 13.776, 10.09], [0.196, 11.14, 10.736], [1.298, 3.322, 9.75], [5.146, 6.651, 7.243], [10.326, 5.536, 12.543], [12.253, 6.988, 2.176], [11.487, 0.385, 8.335], [8.542, 11.973, 3.241], [9.936, 9.502, 0.481], [12.038, 4.085, 7.927], [1.493, 1.453, 2.936], [11.379, 13.871, 13.794]], "Te": [[5.307, 3.265, 9.949], [5.119, 10.438, 1.011], [13.459, 9.266, 5.312], [0.98, 9.43, 0.543], [2.719, 9.712, 7.747], [8.607, 4.961, 1.877], [5.265, 7.329, 11.055], [6.211, 2.993, 5.247], [3.015, 4.64, 4.195], [3.146, 13.722, 9.314], [5.245, 10.677, 5.136], [1.653, 7.124, 4.595]]}}, "structure_relaxed_by_dft": {"cubic_cell_side_angstrom": 14.054, "positions_angstrom": {"Ge": [[5.589, 9.903, 10.918], [6.937, 4.676, 11.758], [10.958, 4.109, 3.807], [11.588, 7.306, 4.72], [0.539, 5.1, 12.998], [0.54, 7.474, 2.292], [3.474, 9.815, 3.109], [6.727, 8.426, 6.187], [13.983, 8.884, 10.206], [3.154, 7.136, 9.392], [10.157, 3.259, 12.922], [10.239, 5.614, 8.376], [10.527, 1.878, 0.864], [13.144, 5.587, 6.251], [2.992, 13.829, 3.801], [9.043, 5.667, 10.673], [12.868, 1.325, 12.516], [3.268, 4.806, 10.38], [5.346, 5.413, 5.172], [1.722, 13.952, 7.192], [8.164, 7.831, 2.234], [6.941, 1.704, 0.063], [10.226, 10.425, 2.635], [8.003, 11.481, 10.121], [9.149, 0.464, 8.155], [13.708, 5.337, 9.828], [12.253, 13.256, 6.458], [4.58, 13.129, 0.787], [1.923, 1.654, 11.813], [0.886, 12.307, 1.346], [2.397, 11.285, 9.822], [8.574, 3.387, 6.313], [6.671, 5.083, 0.335], [10.496, 8.706, 9.922], [6.893, 10.227, 3.007], [0.0, 1.791, 4.855], [12.394, 10.89, 0.398], [8.565, 11.617, 5.922], [3.45, 7.108, 13.456], [0.363, 8.501, 7.752]], "S": [[0.798, 1.907, 6.93], [8.607, 7.88, 10.707], [2.946, 4.832, 12.665], [12.153, 8.318, 11.376], [1.389, 7.447, 11.085], [3.581, 13.818, 5.93], [9.607, 8.729, 4.025], [10.134, 2.385, 5.111], [12.49, 0.254, 4.496], [12.011, 2.773, 2.191], [0.147, 0.254, 11.156], [2.523, 13.391, 0.026], [5.399, 6.82, 0.761], [4.966, 0.053, 2.774], [8.877, 5.596, 6.582], [0.898, 6.221, 7.834], [8.062, 2.538, 12.23], [3.647, 10.748, 11.632], [8.143, 13.898, 6.306], [6.316, 10.565, 8.897], [7.283, 10.756, 12.113], [8.661, 2.641, 8.445], [11.046, 7.723, 7.981], [13.553, 3.982, 4.551], [2.064, 11.795, 3.371], [0.22, 12.33, 6.949], [11.484, 2.56, 11.255], [6.024, 13.91, 13.276], [12.271, 11.204, 2.739]], "Se": [[5.275, 3.184, 0.751], [11.03, 11.316, 6.031], [6.291, 7.327, 3.952], [1.625, 5.699, 1.131], [8.463, 1.251, 1.819], [10.269, 11.033, 9.649], [0.434, 2.586, 13.752], [8.011, 13.826, 10.158], [0.218, 11.156, 10.757], [1.366, 3.413, 9.834], [5.072, 6.744, 7.106], [10.26, 5.599, 12.751], [12.327, 6.91, 2.389], [11.517, 0.321, 8.409], [8.558, 12.093, 3.29], [10.098, 9.77, 0.4], [12.078, 4.093, 7.978], [1.506, 1.428, 3.008], [11.555, 14.011, 13.939]], "Te": [[5.376, 3.291, 10.157], [5.162, 10.604, 0.917], [13.536, 9.211, 5.39], [0.946, 9.497, 0.625], [2.662, 9.873, 7.639], [8.776, 5.071, 1.952], [5.331, 7.329, 11.128], [6.229, 2.998, 5.346], [3.229, 4.76, 3.945], [3.127, 13.742, 9.381], [5.28, 10.673, 5.104], [1.817, 7.182, 4.582]]}}, "run_times": ["melt and quench on a learned NEP in LAMMPS, and an anneal on PET-MAD-S 1.6, 6 runs (100 atoms): 1,098 to 1,156 s each on 4 vCPUs (AMD EPYC).", "r²SCAN+rVV10 relaxation in VASP, 6 runs (100 atoms): 252 to 1,296 s each on 16 vCPUs (AMD EPYC, Intel Xeon).", "r²SCAN response to a field in VASP, 4 runs (100 atoms): 1,763 to 4,124 s each on 16 vCPUs (AMD EPYC, Intel Xeon).", "r²SCAN+rVV10 force constants in VASP, 4 runs (100 atoms): 565 to 999 s each on 16 vCPUs (AMD EPYC).", "r²SCAN+rVV10 elastic constants in VASP, 6 runs (100 atoms): 629 to 1,325 s each on 16 vCPUs (AMD EPYC, Intel Xeon).", "HSE06 levels in VASP, 4 runs (100 atoms): 194 to 246 s each on 16 vCPUs (AMD EPYC).", "r²SCAN optical spectrum in VASP, 4 runs (100 atoms): 544 to 1,343 s each on 16 vCPUs (AMD EPYC, Intel Xeon)."]}